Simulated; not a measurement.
{"formula": "Ba2ScO3F", "space_group": "I4mm", "property": "point defect", "of": {"defect": "F on O's site", "site": ["O", "2a", 0, 0, 0.4764]}, "method": {"name": "r²SCAN supercell at one k-point, searched from several starting structures in PBEsol, relaxed in VASP, given its energies by single points in our DFT code, corrected for its size, and set against HSE06's band edges", "program": "VASP 6.6.1 for the supercells' structures, with our DFT code for their energies, our DFT code for the band edges and the permittivity, and pydefect 0.10.1 for the correction", "known_error": "This sort of defect wasn't checked systematically, but donors' levels deeper than 0.1 eV were 0.4 eV from measured ones on average, and anion vacancies' 0.6 eV; formation energies were 0.5 eV off for Schottky and Frenkel pairs, nearly all in halides, and a like calculation of neutral oxygen vacancies was 0.8 eV off. All those tests but the oxygen vacancies' had VASP's energies for the supercells, and not our DFT code's. The cells weren't relaxed again in our DFT code, which would usually change the energies only slightly."}, "notes": ["The remaining notes are on the crystal's structure and ground state.", "The gap in r²SCAN is typically 20 to 30% too narrow, by our tests."], "caution": "Some of these results are doubtful; see the notes after them.", "structure": {"cell": {"a": 4.148, "c": 13.523}, "sites": [["Ba", "2a", 0, 0, 0], ["Ba", "2a", 0, 0, 0.275], ["Sc", "2a", 0, 0, 0.6258], ["O", "2a", 0, 0, 0.4764], ["O", "4b", 0, 0.5, 0.1447], ["F", "2a", 0, 0, 0.8036]], "relaxed_in": "r²SCAN", "starting_structure": "a calculated one from the Materials Project"}, "values": {"host_band_gap_eV": 5.04, "stable_charges": [1, -1], "transition_levels": [{"charges": "+1/-1", "above_valence_band_eV": 4.62, "below_conduction_band_eV": 0.42}], "formation_energy_with_fermi_level_at_valence_band_top_eV": {"+1": -3.37, "-1": 5.87}, "formation_energy_with_fermi_level_in_mid_gap_eV": -0.85, "growth_for_these_energies": {"favours_the_defect": "most", "chemical_potentials_from_elements_at_0_K_eV": {"F": -6.28, "O": -5.72}, "in_equilibrium_with": ["elemental Ba", "solid Ba₃Sc₂O₅F₂ from Alexandria", "solid BaF₂ from the Materials Project"]}, "opposite_growth": {"chemical_potentials_from_elements_at_0_K_eV": {"F": -4.32, "O": -1.1}, "in_equilibrium_with": ["O₂ gas at 1000 K and 1 bar", "solid BaO from the Materials Project", "solid Ba₃Sc₂O₆ from OQMD"], "adds_to_formation_energy_eV": 2.67}}, "ground_state": {"method": "r²SCAN", "program": "our DFT code", "energy_above_hull_meV_per_atom": 0, "magnetic_order": "none"}, "notes_on_the_results": {"notes": ["Charges from +1 to −1 were calculated, in a supercell of 63 atoms whose images lie 11.1 Å apart. There, at one mean-value k-point, away from Γ, VASP relaxed ten defect structures with PBEsol, and then, with r²SCAN, the best at each charge that the defect held. A relaxation stops, often at its first step in the second functional, once it is predicted to gain under 4 meV more in the first or 8 meV in the second, and that gain is counted. One that runs out of steps may have up to 50 meV left. The size correction (after Kumagai and Oba) uses a static permittivity of 12 to 21 by axis. Of two sites it is on the one that is lowest at a charge of +1, by 0.12 eV in PBEsol. Its other charges were started only there, and on another site its levels may differ.", "Aligned by the mean electrostatic potential, HSE06's valence-band top lies 0.72 eV below r²SCAN's, and its conduction-band bottom 0.35 eV above r²SCAN's, whose gap is 3.97 eV with the supercell's settings. Unless it is said below, a deep level stays put while those edges move, so its depth changes by that edge's shift.", "The formation energies and levels are from single points in our DFT code with r²SCAN, at the same k-point, on the structures that VASP relaxed: the perfect cell's and the defect's at charges of +1, 0 and −1, and also as the trapped electron distorts it. The elements' energies are our DFT code's too, as the chemical potentials are. The structures, the spins, the orbitals that decide which states count and the relaxation that follows a capture are VASP's. So are r²SCAN's own gap and band edges above.", "The level (+1/−1) takes more than one electron at once (negative U), and there the charge 0 lies 0.18 eV higher with its electron self-trapped (and its self-interaction taken out).", "At a charge of +1, it has 1 Sc at 2.19 Å and 5 Ba at 2.78 to 3.00 Å, where O had 1 Sc at 2.02 Å and 5 Ba at 2.72 to 2.95 Å. At a charge of −1, it has 4 Ba at 2.54 to 2.58 Å, 2 F at 2.66 Å and 1 O at 2.78 Å, where O had 1 Sc at 2.02 Å and 1 Ba at 2.72 Å (of which 1 Sc is now 3.94 Å away), and lies 2.4 Å off the site.", "The following capture's numbers are only for information, and aren't settled, since one of its two states is never stable. At a charge of 0 the defect can capture a hole from the valence-band top, which frees 4.80 eV. The atoms then move, by 1.7 amu^½ Å in mass-weighted distance, and give 0.94 eV to phonons, so the emission peaks at 3.86 eV. Of that relaxation, 0.37 eV is the correction for the cell's size, mostly for the ions' polarisation beyond it. The motion and its forces are only those within the cell. By the forces that set off that motion, the phonons' mean energy is 69 meV, and so the Huang–Rhys factor is 14. That makes the band 0.60 eV wide at half its height in the cold, and 0.64 eV at 300 K. The two states' parabolas cross 4.0 eV up, which is the classical barrier to capture without light. Any error in HSE06's gap passes into these energies. This capture is at the level (+1/0), 4.80 eV above the valence-band top and 0.24 eV below the conduction-band bottom. That isn't among the levels above, since the state at a charge of 0 misses being stable by 0.18 eV where it comes nearest. In that state the electron traps itself. 81% of its orbital is on one Sc. The Sc's 4 bonds to O, of 2.06 Å, lengthen by between 0.04 and 0.10 Å, and its 2 bonds to F, of 2.19 Å, lengthen by between 0.09 and 0.12 Å.", "With the Fermi level at the valence-band top, the formation energy is 1.44 eV at a charge of 0. By these runs that charge is never stable.", "F₂ and O₂ are taken as no richer than at 1000 K and 1 bar, and all else is at 0 K. With the Fermi level less than 3.37 eV above the valence-band top its energy is below zero, so it would form until it had pushed the Fermi level back.", "At a charge of −1 it has moved so far that it is really an interstitial beside a vacancy. Only the nearest neighbours are listed, so longer bonds may be left out. HSE06 often makes so wide a gap too narrow, by a few tenths of an eV or, in the widest, by over 2 eV, so levels may lie further from one edge or both than is given, and one just inside the true gap may be missed. The edges' error also passes into the formation energies of charged states, and of those with a shallow or localised carrier.", "Another form of this crystal is 4 meV per atom lower, so this one may be unstable to a distortion that this supercell can't hold."]}, "run_times": {"this_property": ["Our DFT code, r²SCAN single point (7 atoms, 72 k-points): 5 s on 4 vCPUs (Intel Xeon).", "Our DFT code, HSE06 single point with band energies (7 atoms, 75 k-points, bands at 2 k-points): 17 s on 16 vCPUs (Intel Xeon).", "Our DFT code, r²SCAN single point with band energies (7 atoms, 147 k-points, bands at 4 k-points): 5 s on 4 vCPUs (Intel Xeon).", "Our DFT code, r²SCAN DFPT Γ-point phonons, permittivity and Born charges with their ground state (7 atoms, 72 k-points, further k-points of its own for the field's response): 31 s on 4 vCPUs (AMD EPYC).", "pydefect, finite-size charge corrections, 13 runs: 1 to 3 s each on 4 vCPUs (AMD EPYC), summing to 30 s.", "Our DFT code, r²SCAN single point, 5 runs (63 atoms, 1 k-point): from 22 s (charged cell) to 49 s on 4 vCPUs (Intel Xeon), summing to 2.9 min.", "Our DFT code, r²SCAN single point with band energies (7 atoms, 147 k-points, bands at 19 k-points): 9 s on 4 vCPUs (Intel Xeon).", "Its runs, timed or not, include those on the perfect crystal, and any on an element, but not those behind its hull of competing phases."]}}